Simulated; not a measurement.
{"formula": "RuSi", "space_group": "C2/m", "property": "electric field gradients and quadrupole couplings", "method": {"name": "r²SCAN", "program": "dft", "known_error": "In our tests on 74 crystals, 83 quadrupole couplings of various elements lay typically 10% from the measured ones, and within 25% four times in five, though small ones can be far off."}, "notes": ["The gradients are for atoms at rest. Vzz is the tensor's principal value of largest size. A coupling is the size of eQVzz/h, for the isotope's tabulated quadrupole moment Q (Stone, IAEA, INDC(NDS)-0833, 2021)."], "caution": "Some of these results are doubtful; see the notes after them.", "structure": {"cell": {"a": 8.761, "b": 2.862, "c": 4.217, "beta": 106.31}, "sites": [["Ru", "4i", 0.1184, 0, 0.2984], ["Si", "4i", 0.3755, 0, 0.1868]], "relaxed_in": "r²SCAN", "starting_structure": "a calculated one from the Alexandria database"}, "values": {"sites": {"Ru": {"Vzz_1e21_V_per_m2": -8.61, "asymmetry": 0.16, "Vzz_axis": "at 20° to its shortest bond (to Si)", "isotope": "101Ru", "quadrupole_coupling_size_MHz": 95.8, "highest_NQR_line_MHz": 28.6}, "Si": {"Vzz_1e21_V_per_m2": -3.33, "asymmetry": 0.31}}}, "ground_state": {"method": "r²SCAN", "program": "dft", "energy_above_hull_meV_per_atom": 98, "magnetic_order": "none"}, "notes_on_the_results": {"notes": ["By Löwdin's projections, Ru's d orbitals hold 7.51 electrons, and dxy + dx²−y² − (dxz + dyz)/2 − dz² is −0.23, with z along the axis of Vzz. These counts move charge from anions to cations, so they compare only between sites with like neighbours, and to about 0.03 electron. A positive imbalance makes Vzz more positive, but uneven p orbitals, which aren't counted, often outweigh it.", "At Si, a coarser mesh of k-points may change the gradient by up to a quarter, or by 0.04 × 10²¹ V/m² where it is small.", "The remaining notes are on the crystal's structure and ground state.", "The crystal lies 98 meV per atom above another structure of this formula, one from the Materials Project in space group P2_13."]}, "run_times": {"this_property": ["r²SCAN single point with electric field gradients, 2 runs (4 atoms): 13 s (8,208 k-points) and 28 s (21,296 k-points) on 16 vCPUs (AMD EPYC).", "r²SCAN single point (4 atoms, 4,608 k-points): 11 s on 16 vCPUs (AMD EPYC).", "Together these used 14 vCPU-minutes."]}}